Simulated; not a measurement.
{"formula": "Ra2ScIrO6", "space_group": "Fm-3m", "property": "Mössbauer parameters", "of": {"nucleus": "193Ir"}, "method": {"name": "r²SCAN", "program": "dft", "known_error": "In our tests its isomer shifts missed 7 measured ones by 0.12 mm/s on average, of a range of 2.5, but none was in an alloy."}, "notes": ["The parameters are for atoms at rest. They are calculated with harder PAW data than usual. Velocities are for the γ ray of 73 keV.", "The hyperfine field rests on the calculated magnetic order, leaves out its orbital and dipolar parts, which can be as large, and isn't given as a value. It has hardly been tested at this nucleus, and may be several times off.", "The isomer shift is against Ir metal, from the density at the nucleus by a straight line that is fitted to the measured shifts of 7 sites. So few sites make the known error itself unsure, and five of them are complex ions, which we calculated in salts of our own choice.", "The values leave out spin–orbit coupling.", "The remaining notes are on the crystal's structure and ground state.", "Nearly all the compounds of Ra from which the hull is built are copies of like elements' compounds, so a missing competing phase is likelier than usual.", "Without a U, r²SCAN can turn an insulating oxide or halide with moments into a metal.", "The magnetic orders were compared without spin–orbit coupling, which is strong on Ir, and can change which is lowest.", "r²SCAN can give a metal moments that are too large, or that the real one lacks, and can choose the wrong order."], "caution": "The crystal's structure or ground state is in some doubt; see the notes after the results.", "values": {"sites": {"Ir": {"isomer_shift_mm_per_s": -0.33, "quadrupole_splitting_mm_per_s": 0, "contact_hyperfine_field_T": null}}}, "structure": {"cell": {"a": 8.246}, "sites": [["Ra", "8c", 0.25, 0.25, 0.25], ["Sc", "4a", 0, 0, 0], ["Ir", "4b", 0.5, 0.5, 0.5], ["O", "24e", 0.2584, 0, 0]], "relaxed_in": "r²SCAN", "starting_structure": "a guess, made by putting other elements into another crystal's structure, with its cell estimated from like compounds, by learned potentials and a fit to DFT's volumes"}, "ground_state": {"method": "r²SCAN", "program": "dft", "energy_above_hull_meV_per_atom": 0, "magnetic_order": "ferromagnetic"}, "notes_on_the_results": {"notes": ["At Ir the calculation gives a contact hyperfine field of −60.5 T, counted as positive along the crystal's net spin moment.", "By Löwdin's projections, Ir's d orbitals hold 6.80 electrons. These counts move charge from anions to cations, so they compare only between sites with like neighbours, and to about 0.03 electron.", "The remaining notes are on the crystal's structure and ground state.", "The Ir ions lie on a symmetry axis and, by a rough count from the net moment, may have their d level partly filled. Uniform strains that split it led to no clearly lower state, but no run started from a Jahn–Teller distortion that alternates from ion to ion. So r²SCAN could have missed a gap that needs such a distortion, or an order of the orbitals or charges.", "By the formula's charges, its Ir has four 5d electrons, and in an octahedron spin–orbit coupling usually leaves such an ion with no moment (J = 0). So the real crystal may well have no moments on Ir, and no order of them. In our tests K₂OsBr₆ and Ba₂YIrO₆ kept their moments even with the coupling, though both are really non-magnetic (Warzanowski et al., doi:10.1103/PhysRevB.108.125120, 2023; and Hammerath et al., arXiv:1707.06027, 2017)."]}, "run_times": {"this_property": ["r²SCAN single point with electric field gradients, 2 runs (10 atoms, spin-polarised, 800 eV cutoff): 39 s (11×11×11 k-mesh) and 47 s (14×14×14 k-mesh) on 16 vCPUs (Intel Xeon).", "r²SCAN single point (10 atoms, 1,024 k-points, spin-polarised): 34 s on 4 vCPUs (Intel Xeon).", "Together these used 25 vCPU-minutes."]}}